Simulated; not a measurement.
{"formula": "NiSi", "space_group": "Pnma", "property": "dilute substitutional solute", "of": {"solute": "V"}, "method": {"name": "r²SCAN supercell, relaxed in a fixed cell and corrected for its strain", "program": "dft", "known_error": "In pure non-magnetic metals, plain r²SCAN missed 22 measured heats of solution by 0.13 eV on average and up to 0.5, 32 changes of volume by 0.6 Å³ and up to 3.8, with transition metals' the worst, and 18 bindings with a vacancy by 0.07 eV and up to 0.2, and all three heats at saturation were 0.3 to 0.7 eV too high; no compound was checked."}, "notes": ["One atom of V took the place of one of Ni or Si in a supercell of 64 atoms that repeats every 10.1 Å, and the atoms were relaxed in the fixed cell. Each of two unlike sites was calculated.", "No site between the atoms was calculated. Each relaxation kept its starting symmetry, so a lower form with less would have been missed. Zero-point motion and the entropy of vibrations are left out."], "caution": "The crystal's structure or ground state is in some doubt; see the notes after the results.", "structure": {"cell": {"a": 5.104, "b": 3.354, "c": 5.558}, "sites": [["Ni", "4c", 0.0078, 0.25, 0.1888], ["Si", "4c", 0.1787, 0.25, 0.5841]], "relaxed_in": "r²SCAN", "starting_structure": "a measured one from the Crystallography Open Database"}, "values": {"replaces": "Ni", "heat_of_solution_from_its_element_eV": 0.37, "chemical_potential_of_the_replaced_atom_for_that_heat_from_its_element_eV": -0.85, "heat_of_solution_at_saturation_eV": 1.41, "change_of_volume_Å3_per_solute_atom": 5.0, "solute_moment_μB": 0.6}, "ground_state": {"method": "r²SCAN", "program": "dft", "energy_above_hull_meV_per_atom": 0, "magnetic_order": "none"}, "notes_on_the_results": {"notes": ["Its heat of solution on Ni is 0.37 eV, counted from bcc V (space group Im-3m). That is for the growth of the host that favours the solute most, with a chemical potential, counted from the element at 0 K, of −0.85 eV for Ni, in equilibrium with solid NiSi₂ from the Materials Project. It would be 1.17 eV on Si, in the growth that favours each. At saturation the heat on Ni is 1.41 eV, with chemical potentials, counted from the elements at 0 K, of −0.90 eV for V and −0.70 eV for Ni, in equilibrium with solid VSi₂ from the Materials Project and solid VNiSi from the Materials Project. The higher that is, the less dissolves.", "Relaxing moves the nearest atoms: 6 Si by between 0.02 Å inwards and 0.12 Å outwards; 4 Ni by 0.05 Å outwards on average. By the cell's stress and the host's bulk modulus, each atom of V would swell the crystal by 5.0 Å³, or 42% of a mean atom's volume. For the fixed cell's strain, 0.01 eV has been taken off its energy there. The V has a moment of 0.55 μB. A real solute's may fluctuate or be screened, which this calculation can't show, and its size and heat depend on it.", "The remaining notes are on the crystal's structure and ground state.", "Learned potentials relaxed some other structures of this formula and put them higher, and DFT didn't calculate them, so one may still be lower."]}, "run_times": {"this_property": ["Choice of a supercell: 2 s on 16 vCPUs (Intel Xeon).", "r²SCAN single point, 6 runs: from 8 s (8 atoms, 1,536 k-points) to 8.7 min (64 atoms, 192 k-points, spin-polarised) on 16 vCPUs (AMD EPYC), summing to 18 min.", "r²SCAN single point (8 atoms, 1,536 k-points): 13 s on 4 vCPUs (AMD EPYC).", "r²SCAN relaxation in a fixed cell, 6 runs (64 atoms, 3×3×3 k-mesh): from 52 s (4 steps) to 3.4 min (spin-polarised, 6 steps) on 16 vCPUs (AMD EPYC), summing to 9.6 min.", "Together these used 7.5 vCPU-hours.", "Its runs, timed or not, include those on the perfect crystal, but not any shared ones behind its elements' energies and its competing phases."]}}